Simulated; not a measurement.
{"formula": "Cu2Al2SeS3", "space_group": "C2", "property": "point defect", "of": {"defect": "Al vacancy"}, "method": {"name": "r²SCAN supercell at one k-point, searched from several starting structures in PBEsol, corrected for its size, and set against HSE06's band edges", "program": "VASP 6.6.1, with our DFT code for the band edges and the permittivity, and pydefect 0.10.1 for the correction", "known_error": "This sort of defect wasn't checked systematically, but donors' levels deeper than 0.1 eV were 0.4 eV from measured ones on average, and anion vacancies' 0.6 eV; formation energies were 0.5 eV off for Schottky and Frenkel pairs, nearly all in halides, and a like calculation of neutral oxygen vacancies was 0.8 eV off."}, "notes": ["Charges from +3 to −3 were calculated, in a supercell of 48 atoms whose images lie 10.0 Å apart. There, at one mean-value k-point, away from Γ, VASP relaxed 47 defect structures with PBEsol, and then, with r²SCAN, the best at each charge that the defect held. A relaxation stops, often at its first step in the second functional, once it is predicted to gain under 4 meV more in the first or 8 meV in the second, and that gain is counted. One that runs out of steps may have up to 50 meV left. The size correction (after Kumagai and Oba) uses a static permittivity of 8.1 to 8.4 by axis.", "The remaining notes are on the crystal's structure and ground state.", "r²SCAN puts Cu's and Ag's filled d levels too high, so such a compound's gap is typically 0.6 to 1.1 eV too narrow, and can close."], "caution": "Some of these results are doubtful; see the notes after them.", "values": {"host_band_gap_eV": 2.85, "stable_charges": [0, -1, -2, -3], "further_charges_may_be_stable": true, "transition_levels": [{"charges": "0/-1", "above_valence_band_eV": null, "below_conduction_band_eV": null}, {"charges": "-1/-2", "above_valence_band_eV": null, "below_conduction_band_eV": null}, {"charges": "-2/-3", "above_valence_band_eV": 2.0, "below_conduction_band_eV": 0.85}], "formation_energy_with_fermi_level_at_valence_band_top_eV": {"+1": 3.44, "0": null, "-1": null, "-2": 4.18, "-3": 6.19}, "formation_energy_with_fermi_level_in_mid_gap_eV": 1.33, "growth_for_these_energies": {"favours_the_defect": "most", "chemical_potentials_from_elements_at_0_K_eV": {"Al": -2.59}, "in_equilibrium_with": ["the phases into which the crystal would decompose, in its place", "elemental Se", "solid CuAlSe₂ from the Materials Project", "solid Cu₂AlSe₃ from OQMD"]}, "opposite_growth": {"chemical_potentials_from_elements_at_0_K_eV": {"Al": -1.03}, "in_equilibrium_with": ["the phases into which the crystal would decompose, in its place", "elemental Cu", "solid CuAlSe₂ from the Materials Project", "solid CuAl₅Se₈ (structure by analogy)"], "adds_to_formation_energy_eV": 1.55}, "unpaired_electrons": {"0": 1, "-1": 2, "-2": 1, "-3": 0}}, "structure": {"cell": {"a": 11.871, "b": 5.365, "c": 5.369, "beta": 116.57}, "sites": [["Cu", "4c", 0.1321, 0, 0.8676], ["Al", "4c", 0.1274, 0.5205, 0.3839], ["Se", "2a", 0, 0.2625, 0], ["S", "2b", 0, 0.7578, 0.5], ["S", "4c", 0.2501, 0.2652, 0.7413]], "relaxed_in": "r²SCAN", "starting_structure": "a calculated one from the Open Quantum Materials Database"}, "ground_state": {"method": "r²SCAN", "program": "our DFT code", "energy_above_hull_meV_per_atom": 5, "magnetic_order": "none"}, "notes_on_the_results": {"notes": ["Aligned by the mean electrostatic potential, HSE06's valence-band top lies 0.79 eV below r²SCAN's, and its conduction-band bottom 0.03 eV above r²SCAN's, whose gap is 2.03 eV with the supercell's settings. Unless it is said below, a deep level stays put while those edges move, so its depth changes by that edge's shift.", "At a charge of −1 the hole has a wide orbital made of the band's own states, so that hole's energy is counted from the valence-band top, and moves with it from r²SCAN to HSE06. It isn't clear whether one of its orbitals shifts with a band edge from r²SCAN to HSE06, which leaves its acceptor level and its level (−1/−2) unsettled.", "At a charge of −3, its 3 nearest S (at first 2.27 Å away) move by under 0.05 Å on average, and its nearest Se (at first 2.38 Å away) moves about 0.15 Å inwards. At a charge of −2, with one unpaired electron, its 3 nearest S (at first 2.27 Å away) move by under 0.05 Å on average, and its nearest Se (at first 2.38 Å away) moves about 0.15 Å inwards. At a charge of −1, with two unpaired electrons, its 3 nearest S (at first 2.27 Å away) move by under 0.05 Å on average, and its nearest Se (at first 2.38 Å away) moves about 0.15 Å inwards. At a charge of 0, with one unpaired electron and 74% of the atoms' spin on one Se, four Cu and one S, its 3 nearest S (at first 2.27 Å away) move by 0.1 to 0.5 Å inwards, and its nearest Se (at first 2.38 Å away) moves about 0.15 Å inwards, and two S have formed a bond of 2.17 Å.", "At a charge of +1 it or the atoms near it can rearrange, but the best such structure that was found misses being stable by 0.60 eV where it comes nearest: its 3 nearest S (at first 2.27 Å away) move by up to 0.1 Å outwards and 0.5 Å inwards, and its nearest Se (at first 2.38 Å away) moves about 0.4 Å inwards, and one S and one Se have formed a bond of 2.63 Å.", "These energies put the crystal 5 meV per atom above its competing phases of other formulas, which is within the functional's error, so it is taken as level with them, which narrows the chemical potentials' range or fixes them.", "The following capture's numbers are only for information, and aren't settled, since its level may in truth be shallow. At a charge of −3 the defect can capture a hole from the valence-band top, which frees 2.00 eV. The atoms then move, by 0.9 amu^½ Å in mass-weighted distance, and give 0.09 eV to phonons, so the emission peaks at 1.91 eV. Of that relaxation, 0.07 eV is the correction for the cell's size, mostly for the ions' polarisation beyond it. The motion and its forces are only those within the cell. They relax too little within the cell for the phonons' energy to be told from noise, but by a classical estimate the band is 0.16 eV wide at half its height at 300 K. As it came, that energy is 44 meV, for a Huang–Rhys factor of 2.1, which is only for information. The two states' parabolas cross 9.7 eV up, which is the classical barrier to capture without light. Any error in HSE06's gap passes into these energies.", "At a charge of +1 at least one starting structure didn't settle, or rearranged the whole cell, and is left out. At a charge of −1 or above, the vacancy's holes can bond the anions around it in many ways. So further starting structures brought those anions together, or moved one towards the empty site. The most promising new structures, if any, were also relaxed in r²SCAN, and count where it finds them clearly lower. A still lower one isn't ruled out.", "These further numbers aren't settled. At a charge of −2 the search for a trapped hole found one that is bound by 1.60 eV, but only 20% of it lies on its leading atom. The distortion that traps the hole costs 0.14 eV, so that its light would peak at 1.10 eV.", "With the Fermi level at the conduction-band bottom, Cu on Al's site and a distant vacancy of Cu together cost 1.8 eV less, so there this vacancy may turn into such a pair.", "These numbers aren't settled, and are only for information. With the Fermi level at the valence-band top, the formation energy came out at 2.85 eV at a charge of 0 and 3.49 eV at −1. Counted from the valence-band top, the runs put the level (0/−1) at 0.65 eV and the level (−1/−2) at 0.69 eV.", "With the Fermi level at the valence-band top, the formation energy is 5.95 eV at a charge of +3. By these runs that charge is never stable, and in a larger cell the defect may not keep it.", "With the Fermi level less than 0.79 eV below the conduction-band bottom its energy is below zero, so it would form until it had pushed the Fermi level back.", "The size correction reaches 2.9 eV, so the energy at a charge of −2 and −3 is less sure. The depth of the level (−2/−3) is nearly all the valence-band top's move to HSE06's and the size correction, so it may in truth be shallow. Each charge's spin was chosen at a k-point that splits degenerate levels, and in PBEsol unless another came close there, so a higher one may be the true one. HSE06 often makes so wide a gap too narrow, by a few tenths of an eV or, in the widest, by over 2 eV, so levels may lie further from one edge or both than is given, and one just inside the true gap may be missed. The edges' error also passes into the formation energies of charged states, and of those with a shallow or localised carrier."]}, "run_times": {"this_property": ["Our DFT code, r²SCAN single point (8 atoms, 60 k-points): 7 s on 4 vCPUs (AMD EPYC).", "Our DFT code, HSE06 single point with band energies (8 atoms, 60 k-points, bands at 2 k-points): 55 s on 16 vCPUs (AMD EPYC).", "Our DFT code, r²SCAN single point with band energies (8 atoms, 128 k-points, bands at 4 k-points): 12 s on 4 vCPUs (AMD EPYC).", "Our DFT code, r²SCAN DFPT Γ-point phonons, permittivity and Born charges with their ground state (8 atoms, 96 k-points, further k-points of its own for the field's response): 36 s on 16 vCPUs (AMD EPYC).", "pydefect, finite-size charge corrections, 57 runs: 2 to 3 s each on 4 vCPUs, summing to 2.3 min.", "Its runs, timed or not, include those on the perfect crystal, and any on an element, but not those behind its hull of competing phases."]}}